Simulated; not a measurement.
{"formula": "Ba2Fe3HP6O22", "space_group": "P-1", "property": "band gap", "method": {"name": "HSE06, without phonons or spin–orbit coupling", "program": "dft", "known_error": "In our tests on 44 magnetic insulators of 3d metals, HSE06 missed the measured gap, mostly an edge of absorption, by 0.7 eV on average, and was usually too wide."}, "notes": ["Whether the gap is direct is judged in the zone of the magnetic cell, which is twice as large as the crystal's primitive cell and folds its bands.", "Excitations within a partly filled d shell can absorb light far below this gap.", "The remaining notes are on the crystal's structure and ground state.", "r²SCAN+U can choose the wrong magnetic order, or give one to a crystal that really has none."], "values": {"band_gap_eV": 4.01, "gap_type": "indirect, but nearly direct", "least_direct_gap_eV": 4.04, "sizes_of_the_largest_moments_within_atomic_spheres_μB": {"Fe": 4.09}}, "structure": {"cell": {"a": 4.866, "b": 7.919, "c": 11.316, "alpha": 89.01, "beta": 89.5, "gamma": 87.13}, "sites": [["Ba", "2i", 0.2665, 0.9962, 0.3245], ["Fe", "1a", 0, 0, 0], ["Fe", "2i", 0.276, 0.5065, 0.2949], ["H", "1h", 0.5, 0.5, 0.5], ["P", "2i", 0.1839, 0.7033, 0.5506], ["P", "2i", 0.238, 0.3018, 0.8439], ["P", "2i", 0.4759, 0.2416, 0.0766], ["O", "2i", 0.0235, 0.4368, 0.8098], ["O", "2i", 0.0801, 0.32, 0.3777], ["O", "2i", 0.1301, 0.1232, 0.8491], ["O", "2i", 0.1406, 0.6794, 0.417], ["O", "2i", 0.2287, 0.7967, 0.9589], ["O", "2i", 0.2732, 0.8831, 0.5702], ["O", "2i", 0.3118, 0.0822, 0.0927], ["O", "2i", 0.3272, 0.3524, 0.9741], ["O", "2i", 0.4067, 0.5631, 0.5871], ["O", "2i", 0.4552, 0.3418, 0.1889], ["O", "2i", 0.4944, 0.3007, 0.7651]], "relaxed_in": "r²SCAN+U (U = 2.5 eV on Fe)", "starting_structure": "a calculated one from the Materials Project"}, "ground_state": {"method": "r²SCAN+U", "program": "dft", "energy_above_hull_meV_per_atom": 0, "band_gap_eV": 2.86, "magnetic_order": "antiferromagnetic"}, "run_times": {"this_property": ["HSE06 single point with band energies (68 atoms, 8 k-points, bands at 4 k-points, spin-polarised): 2.1 min on 32 vCPUs (AMD EPYC)."]}}